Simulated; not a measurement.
{"material": "amorphous Ta₀.₉Hf₀.₁O₂.₄₅ on GaN", "family": "amorphous insulators on GaN and silicon carbide", "design": {"channel": "GaN", "host": "Ta", "guest": "Hf", "share": 0.1, "nitrogen": 0}, "what": "one periodic stack of amorphous Ta₀.₉Hf₀.₁O₂.₄₅ and GaN(0001), with two interfaces", "formula": "Ga120Hf3Ta26H18N120O80", "method": "Quenched from the melt with the learned potential PET-MAD, and partly relaxed in r²SCAN with the channel's inner planes held. The barriers use this stack's line-up, HSE06 edges for the channel, and dielectric-dependent PBE0 edges for the vibrating glass. The channel is two mirrored halves, whose backs are capped with hydrogen and face each other across a gap.", "check_against_measurements": {"summary": "Barriers for holes were compared with 18 photoemission values from three groups, mostly of simple oxides on GaN. A change of insulator within one group's values was 0.63 eV off, against 1.03 eV for predicting no change, but among the metal oxides alone it was hardly better than predicting no change. Barriers for electrons failed the same check (1.6 eV off, no better than no change), and oxynitrides, the interface's own dipole and the other properties are unchecked.", "properties": {"barrier for holes": {"bar": "missed, with an error in a change of 0.63 eV, where 0.5 was allowed and predicting no change gives 1.03", "least_change_taken_as_resolved": "0.65 eV"}}, "failed": {"barrier for electrons": "an error in a change of 1.63 eV, against a bar of 0.50 and 1.60 for predicting no change"}}, "known_limit": "Against 12 measured cases on GaN and SiC, ten of this method's conduction edges were within about 0.8 eV, as often high as low. MgO's was about 3 eV too low, and that of an oxide of Al and Ti 1.5 eV too high. So a change in the barrier for electrons between insulators was no better than predicting none.", "caveats": ["By our own rule, a cell is partly crystallised if its cations' strongest Bragg peak is over half a perfect crystal's. Glassy ones have 0.15 to 0.4 of it, and some lie between.", "The hybrid's gaps of these glasses can miss those of real films by about 2 eV either way. Silica's is 9.9 eV against a measured 8.9 (Afanas'ev and Stesmans, 2000), and MgO's barriers on GaN are 2.3 eV for holes and 0.1 for electrons, against a measured 1.2 and 2.8 (Supardan and colleagues, 2019)."], "against_photoemission": "This very pair wasn't compared. In the check's Ta₂O₅ on GaN, the insulator's conduction edge over the channel's valence edge is 0.78 eV above one group's measured value, and the barrier for holes is 0.44 eV above one group's measured value. This design may miss by another amount.", "quench_ps": 13.8, "partly_crystallised": false, "strongest_bragg_peak_of_the_cations": 0.223, "barriers_ev": {"electrons": 1.048, "holes": 1.422}, "r2scan_gap_at_one_k_point_ev": 2.292, "largest_force_left_ev_angstrom": 0.086, "structure_from_learned_potential": {"lattice_angstrom": [[9.567, 5.524, 0.0], [-9.567, 5.524, 0.0], [0.0, 0.0, 47.277]], "sites_fractional": [["Ga", 0.9973, 0.4978, 0.5917], ["Ga", 0.1671, 0.8339, 0.5907], ["Ga", 0.9989, 0.9991, 0.5927], ["Ga", 0.1633, 0.333, 0.5935], ["Ga", 0.3287, 0.6642, 0.5929], ["Ga", 0.3311, 0.1651, 0.5919], ["Ga", 0.4989, 0.4987, 0.594], ["Ga", 0.6659, 0.8347, 0.5954], ["Ga", 0.4993, 0.9995, 0.594], ["Ga", 0.6671, 0.3338, 0.5933], ["Ga", 0.8391, 0.6681, 0.5951], ["Ga", 0.8319, 0.1655, 0.5921], ["N", 0.1645, 0.6656, 0.5786], ["N", 0.3362, 0.0016, 0.5793], ["N", 0.1653, 0.1674, 0.5797], ["N", 0.3331, 0.4975, 0.5803], ["N", 0.4975, 0.8309, 0.5806], ["N", 0.4995, 0.333, 0.58], ["N", 0.6683, 0.6672, 0.5823], ["N", 0.8309, 0.997, 0.5796], ["N", 0.6655, 0.1672, 0.5801], ["N", 0.8308, 0.5, 0.5797], ["N", 0.9989, 0.8345, 0.5791], ["N", 0.9979, 0.3304, 0.5786], ["Ga", 0.1666, 0.6663, 0.538], ["Ga", 0.3344, 0.0005, 0.5383], ["Ga", 0.1662, 0.1669, 0.5385], ["Ga", 0.3333, 0.4993, 0.5388], ["Ga", 0.5, 0.8331, 0.5391], ["Ga", 0.5002, 0.3336, 0.5387], ["Ga", 0.6675, 0.6673, 0.5398], ["Ga", 0.8328, 0.9992, 0.5386], ["Ga", 0.6665, 0.1669, 0.5387], ["Ga", 0.833, 0.5003, 0.5386], ["Ga", 0.9992, 0.8333, 0.5383], ["Ga", 0.9999, 0.3327, 0.5381], ["N", 0.0, 0.5, 0.525], ["N", 0.1667, 0.8333, 0.525], ["N", 0.0, 0.0, 0.525], ["N", 0.1667, 0.3333, 0.525], ["N", 0.3333, 0.6667, 0.525], ["N", 0.3333, 0.1667, 0.525], ["N", 0.5, 0.5, 0.525], ["N", 0.6667, 0.8333, 0.525], ["N", 0.5, 0.0, 0.525], ["N", 0.6667, 0.3333, 0.525], ["N", 0.8333, 0.6667, 0.525], ["N", 0.8333, 0.1667, 0.525], ["Ga", 0.0, 0.5, 0.4836], ["Ga", 0.1667, 0.8333, 0.4836], ["Ga", 0.0, 0.0, 0.4836], ["Ga", 0.1667, 0.3333, 0.4836], ["Ga", 0.3333, 0.6667, 0.4836], ["Ga", 0.3333, 0.1667, 0.4836], ["Ga", 0.5, 0.5, 0.4836], ["Ga", 0.6667, 0.8333, 0.4836], ["Ga", 0.5, 0.0, 0.4836], ["Ga", 0.6667, 0.3333, 0.4836], ["Ga", 0.8333, 0.6667, 0.4836], ["Ga", 0.8333, 0.1667, 0.4836], ["N", 0.1667, 0.6667, 0.4701], ["N", 0.3333, 1.0, 0.4701], ["N", 0.1667, 0.1667, 0.4701], ["N", 0.3333, 0.5, 0.4701], ["N", 0.5, 0.8333, 0.4701], ["N", 0.5, 0.3333, 0.4701], ["N", 0.6667, 0.6667, 0.4701], ["N", 0.8333, 1.0, 0.4701], ["N", 0.6667, 0.1667, 0.4701], ["N", 0.8333, 0.5, 0.4701], ["N", 0.0, 0.8333, 0.4701], ["N", 1.0, 0.3333, 0.4701], ["Ga", 0.1667, 0.6667, 0.4287], ["Ga", 0.3333, 1.0, 0.4287], ["Ga", 0.1667, 0.1667, 0.4287], ["Ga", 0.3333, 0.5, 0.4287], ["Ga", 0.5, 0.8333, 0.4287], ["Ga", 0.5, 0.3333, 0.4287], ["Ga", 0.6667, 0.6667, 0.4287], ["Ga", 0.8333, 1.0, 0.4287], ["Ga", 0.6667, 0.1667, 0.4287], ["Ga", 0.8333, 0.5, 0.4287], ["Ga", 0.0, 0.8333, 0.4287], ["Ga", 1.0, 0.3333, 0.4287], ["N", 0.0, 0.5, 0.4151], ["N", 0.1667, 0.8333, 0.4151], ["N", 0.0, 0.0, 0.4151], ["N", 0.1667, 0.3333, 0.4151], ["N", 0.3333, 0.6667, 0.4151], ["N", 0.3333, 0.1667, 0.4151], ["N", 0.5, 0.5, 0.4151], ["N", 0.6667, 0.8333, 0.4151], ["N", 0.5, 0.0, 0.4151], ["N", 0.6667, 0.3333, 0.4151], ["N", 0.8333, 0.6667, 0.4151], ["N", 0.8333, 0.1667, 0.4151], ["Ga", 0.0, 0.5, 0.3737], ["Ga", 0.1667, 0.8333, 0.3737], ["Ga", 0.0, 0.0, 0.3737], ["Ga", 0.1667, 0.3333, 0.3737], ["Ga", 0.3333, 0.6667, 0.3737], ["Ga", 0.3333, 0.1667, 0.3737], ["Ga", 0.5, 0.5, 0.3737], ["Ga", 0.6667, 0.8333, 0.3737], ["Ga", 0.5, 0.0, 0.3737], ["Ga", 0.6667, 0.3333, 0.3737], ["Ga", 0.8333, 0.6667, 0.3737], ["Ga", 0.8333, 0.1667, 0.3737], ["N", 0.1667, 0.6667, 0.3602], ["N", 0.3333, 1.0, 0.3602], ["N", 0.1667, 0.1667, 0.3602], ["N", 0.3333, 0.5, 0.3602], ["N", 0.5, 0.8333, 0.3602], ["N", 0.5, 0.3333, 0.3602], ["N", 0.6667, 0.6667, 0.3602], ["N", 0.8333, 1.0, 0.3602], ["N", 0.6667, 0.1667, 0.3602], ["N", 0.8333, 0.5, 0.3602], ["N", 0.0, 0.8333, 0.3602], ["N", 1.0, 0.3333, 0.3602], ["H", 0.3333, 1.0, 0.3386], ["H", 0.1667, 0.1667, 0.3386], ["H", 0.3333, 0.5, 0.3386], ["H", 0.5, 0.8333, 0.3386], ["H", 0.6667, 0.6667, 0.3386], ["H", 0.6667, 0.1667, 0.3386], ["H", 0.8333, 0.5, 0.3386], ["H", 0.0, 0.8333, 0.3386], ["H", 1.0, 0.3333, 0.3386], ["Ga", 0.9989, 0.4966, 0.9997], ["Ga", 0.1665, 0.8293, 0.0003], ["Ga", 0.0028, 0.9954, 0.0026], ["Ga", 0.1635, 0.3252, 0.9987], ["Ga", 0.3332, 0.6627, 0.0014], ["Ga", 0.3324, 0.1645, 0.9996], ["Ga", 0.5017, 0.4987, 0.9977], ["Ga", 0.6673, 0.8317, 0.9988], ["Ga", 0.4993, 0.9978, 0.0016], ["Ga", 0.6643, 0.3318, 0.9999], ["Ga", 0.8333, 0.6633, 0.0], ["Ga", 0.8298, 0.1615, 0.0026], ["N", 0.1649, 0.6614, 0.0138], ["N", 0.3319, 0.998, 0.0138], ["N", 0.1688, 0.1658, 0.014], ["N", 0.3312, 0.4931, 0.012], ["N", 0.5022, 0.8324, 0.0138], ["N", 0.4978, 0.3314, 0.0135], ["N", 0.6666, 0.6667, 0.0131], ["N", 0.8343, 0.996, 0.0136], ["N", 0.6642, 0.1651, 0.0141], ["N", 0.8324, 0.4949, 0.0136], ["N", 0.0002, 0.8266, 0.0143], ["N", 0.0004, 0.3299, 0.0137], ["Ga", 0.1661, 0.6658, 0.0549], ["Ga", 0.3328, 1.0, 0.0549], ["Ga", 0.1679, 0.1676, 0.055], ["Ga", 0.3334, 0.4982, 0.0541], ["Ga", 0.501, 0.8335, 0.055], ["Ga", 0.4997, 0.3335, 0.0544], ["Ga", 0.6664, 0.6666, 0.0543], ["Ga", 0.833, 0.9987, 0.0551], ["Ga", 0.6661, 0.1671, 0.0553], ["Ga", 0.8333, 0.4991, 0.0547], ["Ga", 1.0, 0.8316, 0.0552], ["Ga", 0.0011, 0.3337, 0.0548], ["N", 0.0, 0.5, 0.0685], ["N", 0.1667, 0.8333, 0.0685], ["N", 0.0, 0.0, 0.0685], ["N", 0.1667, 0.3333, 0.0685], ["N", 0.3333, 0.6667, 0.0685], ["N", 0.3333, 0.1667, 0.0685], ["N", 0.5, 0.5, 0.0685], ["N", 0.6667, 0.8333, 0.0685], ["N", 0.5, 0.0, 0.0685], ["N", 0.6667, 0.3333, 0.0685], ["N", 0.8333, 0.6667, 0.0685], ["N", 0.8333, 0.1667, 0.0685], ["Ga", 0.0, 0.5, 0.1099], ["Ga", 0.1667, 0.8333, 0.1099], ["Ga", 0.0, 0.0, 0.1099], ["Ga", 0.1667, 0.3333, 0.1099], ["Ga", 0.3333, 0.6667, 0.1099], ["Ga", 0.3333, 0.1667, 0.1099], ["Ga", 0.5, 0.5, 0.1099], ["Ga", 0.6667, 0.8333, 0.1099], ["Ga", 0.5, 0.0, 0.1099], ["Ga", 0.6667, 0.3333, 0.1099], ["Ga", 0.8333, 0.6667, 0.1099], ["Ga", 0.8333, 0.1667, 0.1099], ["N", 0.1667, 0.6667, 0.1234], ["N", 0.3333, 1.0, 0.1234], ["N", 0.1667, 0.1667, 0.1234], ["N", 0.3333, 0.5, 0.1234], ["N", 0.5, 0.8333, 0.1234], ["N", 0.5, 0.3333, 0.1234], ["N", 0.6667, 0.6667, 0.1234], ["N", 0.8333, 1.0, 0.1234], ["N", 0.6667, 0.1667, 0.1234], ["N", 0.8333, 0.5, 0.1234], ["N", 0.0, 0.8333, 0.1234], ["N", 1.0, 0.3333, 0.1234], ["Ga", 0.1667, 0.6667, 0.1648], ["Ga", 0.3333, 1.0, 0.1648], ["Ga", 0.1667, 0.1667, 0.1648], ["Ga", 0.3333, 0.5, 0.1648], ["Ga", 0.5, 0.8333, 0.1648], ["Ga", 0.5, 0.3333, 0.1648], ["Ga", 0.6667, 0.6667, 0.1648], ["Ga", 0.8333, 1.0, 0.1648], ["Ga", 0.6667, 0.1667, 0.1648], ["Ga", 0.8333, 0.5, 0.1648], ["Ga", 0.0, 0.8333, 0.1648], ["Ga", 1.0, 0.3333, 0.1648], ["N", 0.0, 0.5, 0.1783], ["N", 0.1667, 0.8333, 0.1783], ["N", 0.0, 0.0, 0.1783], ["N", 0.1667, 0.3333, 0.1783], ["N", 0.3333, 0.6667, 0.1783], ["N", 0.3333, 0.1667, 0.1783], ["N", 0.5, 0.5, 0.1783], ["N", 0.6667, 0.8333, 0.1783], ["N", 0.5, 0.0, 0.1783], ["N", 0.6667, 0.3333, 0.1783], ["N", 0.8333, 0.6667, 0.1783], ["N", 0.8333, 0.1667, 0.1783], ["Ga", 0.0, 0.5, 0.2197], ["Ga", 0.1667, 0.8333, 0.2197], ["Ga", 0.0, 0.0, 0.2197], ["Ga", 0.1667, 0.3333, 0.2197], ["Ga", 0.3333, 0.6667, 0.2197], ["Ga", 0.3333, 0.1667, 0.2197], ["Ga", 0.5, 0.5, 0.2197], ["Ga", 0.6667, 0.8333, 0.2197], ["Ga", 0.5, 0.0, 0.2197], ["Ga", 0.6667, 0.3333, 0.2197], ["Ga", 0.8333, 0.6667, 0.2197], ["Ga", 0.8333, 0.1667, 0.2197], ["N", 0.1667, 0.6667, 0.2333], ["N", 0.3333, 1.0, 0.2333], ["N", 0.1667, 0.1667, 0.2333], ["N", 0.3333, 0.5, 0.2333], ["N", 0.5, 0.8333, 0.2333], ["N", 0.5, 0.3333, 0.2333], ["N", 0.6667, 0.6667, 0.2333], ["N", 0.8333, 1.0, 0.2333], ["N", 0.6667, 0.1667, 0.2333], ["N", 0.8333, 0.5, 0.2333], ["N", 0.0, 0.8333, 0.2333], ["N", 1.0, 0.3333, 0.2333], ["H", 0.3333, 1.0, 0.2549], ["H", 0.1667, 0.1667, 0.2549], ["H", 0.3333, 0.5, 0.2549], ["H", 0.5, 0.8333, 0.2549], ["H", 0.6667, 0.6667, 0.2549], ["H", 0.6667, 0.1667, 0.2549], ["H", 0.8333, 0.5, 0.2549], ["H", 0.0, 0.8333, 0.2549], ["H", 1.0, 0.3333, 0.2549], ["O", 0.4922, 0.0044, 0.9612], ["O", 0.5176, 0.8646, 0.7411], ["O", 0.8316, 0.6411, 0.9622], ["O", 0.3647, 0.9916, 0.9157], ["O", 0.8343, 0.425, 0.7611], ["O", 0.5735, 0.9573, 0.8235], ["O", 0.9977, 0.469, 0.9606], ["Ta", 0.0074, 0.5496, 0.7359], ["Hf", 0.1807, 0.6335, 0.8179], ["O", 0.1927, 0.9404, 0.6788], ["Ta", 0.3802, 0.6784, 0.8778], ["O", 0.6743, 0.1651, 0.6794], ["Ta", 0.4824, 0.5201, 0.7657], ["O", 0.7357, 0.9468, 0.7826], ["O", 0.2725, 0.9979, 0.8591], ["O", 0.3778, 0.8526, 0.8684], ["O", 0.0842, 0.6354, 0.672], ["O", 0.1855, 0.6989, 0.7256], ["O", 0.9174, 0.7894, 0.6856], ["O", 0.5081, 0.852, 0.6846], ["O", 0.4269, 0.3227, 0.8533], ["Ta", 0.2669, 0.1228, 0.6679], ["O", 0.0696, 0.4086, 0.7346], ["Ta", 0.7874, 0.6825, 0.7127], ["O", 0.9004, 0.9917, 0.9203], ["O", 0.9261, 0.2643, 0.9071], ["O", 0.6607, 0.3463, 0.633], ["O", 0.5083, 0.7137, 0.8498], ["Ta", 0.8366, 0.2441, 0.6992], ["O", 0.0474, 0.7048, 0.867], ["Ta", 0.1728, 0.4233, 0.7685], ["O", 0.2045, 0.1985, 0.9041], ["O", 0.6052, 0.554, 0.7369], ["O", 0.83, 0.1422, 0.6309], ["O", 0.5184, 0.0055, 0.6328], ["O", 0.2749, 0.5563, 0.6861], ["O", 0.1206, 0.2816, 0.9588], ["Ta", 0.4895, 0.1575, 0.9393], ["O", 0.7096, 0.2938, 0.8108], ["Ta", 0.7046, 0.9472, 0.7449], ["Ta", 0.8693, 0.5234, 0.866], ["O", 0.8303, 0.0561, 0.6804], ["O", 0.6545, 0.1946, 0.9164], ["O", 0.761, 0.8312, 0.7266], ["O", 0.0522, 0.9912, 0.9659], ["O", 0.6904, 0.6943, 0.9134], ["O", 0.1332, 0.3266, 0.6331], ["O", 0.2905, 0.3469, 0.7667], ["O", 0.9122, 0.6618, 0.7351], ["O", 0.0065, 0.0196, 0.6319], ["O", 0.9987, 0.4779, 0.6293], ["Ta", 0.3747, 0.338, 0.8898], ["O", 0.5281, 0.5068, 0.96], ["O", 0.491, 0.7878, 0.9134], ["O", 0.1355, 0.168, 0.6792], ["Ta", 0.9714, 0.3034, 0.9447], ["O", 0.2307, 0.7121, 0.9087], ["Hf", 0.3614, 0.7085, 0.7132], ["Ta", 0.6317, 0.9762, 0.6576], ["O", 0.8047, 0.517, 0.9017], ["O", 0.8715, 0.4253, 0.7075], ["O", 0.7118, 0.9953, 0.89], ["O", 0.3421, 0.1557, 0.96], ["O", 0.3606, 0.5801, 0.7459], ["O", 0.1705, 0.8454, 0.6288], ["O", 0.5714, 0.6717, 0.7899], ["Ta", 0.1458, 0.5066, 0.6539], ["O", 0.688, 0.5406, 0.6841], ["O", 0.7095, 0.4859, 0.8452], ["O", 0.4355, 0.139, 0.8141], ["O", 0.357, 0.6887, 0.9632], ["O", 0.5015, 0.3258, 0.9136], ["Ta", 0.735, 0.1728, 0.8849], ["O", 0.3222, 0.1657, 0.6309], ["O", 0.2026, 0.82, 0.9624], ["O", 0.8212, 0.1649, 0.9635], ["Ta", 0.4297, 0.9912, 0.8358], ["O", 0.0017, 0.3211, 0.6763], ["Ta", 0.2043, 0.8562, 0.8854], ["O", 0.5007, 0.4819, 0.634], ["Ta", 0.0785, 0.0406, 0.9288], ["O", 0.5345, 0.4144, 0.793], ["O", 0.7947, 0.1379, 0.7339], ["O", 0.6784, 0.8588, 0.9597], ["Ta", 0.3393, 0.8159, 0.941], ["O", 0.0937, 0.9014, 0.9104], ["Ta", 0.8866, 0.3891, 0.7948], ["O", 0.583, 0.1417, 0.8606], ["O", 0.998, 0.3027, 0.7896], ["O", 0.9664, 0.534, 0.823], ["Ta", 0.9822, 0.1507, 0.653], ["O", 0.6602, 0.8558, 0.6342], ["O", 0.8855, 0.6786, 0.633], ["O", 0.6356, 0.3203, 0.9606], ["O", 0.443, 0.2618, 0.6827], ["Hf", 0.6844, 0.5282, 0.9368], ["Ta", 0.041, 0.7645, 0.6576], ["Ta", 0.6389, 0.8263, 0.8174], ["O", 0.374, 0.504, 0.8931], ["Ta", 0.5603, 0.3286, 0.8234], ["O", 0.2718, 0.5363, 0.8003], ["Ta", 0.5747, 0.4055, 0.6578], ["Ta", 0.6906, 0.8562, 0.9209], ["O", 0.7915, 0.8634, 0.8347], ["O", 0.085, 0.5651, 0.7757], ["O", 0.217, 0.5801, 0.8563], ["O", 0.2915, 0.6243, 0.6305], ["O", 0.8575, 0.3498, 0.8644], ["O", 0.2895, 0.8343, 0.8143]]}, "structure_after_r2scan": {"lattice_angstrom": [[9.567, 5.524, 0.0], [-9.567, 5.524, 0.0], [0.0, 0.0, 47.277]], "sites_fractional": [["Ga", 0.9991, 0.5, 0.5918], ["Ga", 0.1676, 0.8349, 0.5907], ["Ga", 0.9996, 0.0013, 0.5926], ["Ga", 0.1646, 0.3351, 0.5935], ["Ga", 0.33, 0.666, 0.593], ["Ga", 0.3313, 0.1662, 0.5917], ["Ga", 0.5001, 0.5003, 0.5945], ["Ga", 0.6667, 0.8367, 0.5955], ["Ga", 0.5005, 0.0016, 0.594], ["Ga", 0.6687, 0.3363, 0.5939], ["Ga", 0.8401, 0.6699, 0.5954], ["Ga", 0.8333, 0.1675, 0.5922], ["N", 0.1661, 0.6674, 0.5785], ["N", 0.3366, 0.0026, 0.5793], ["N", 0.1659, 0.1695, 0.5795], ["N", 0.3345, 0.4993, 0.5805], ["N", 0.4987, 0.833, 0.5806], ["N", 0.5005, 0.3346, 0.5803], ["N", 0.6691, 0.6689, 0.5825], ["N", 0.8315, 0.9987, 0.5795], ["N", 0.6668, 0.1696, 0.5802], ["N", 0.8324, 0.5021, 0.5798], ["N", 0.9997, 0.8362, 0.5793], ["N", 0.9993, 0.3327, 0.5787], ["Ga", 0.1667, 0.6665, 0.538], ["Ga", 0.3345, 0.0005, 0.5383], ["Ga", 0.1662, 0.1673, 0.5384], ["Ga", 0.3335, 0.4996, 0.5389], ["Ga", 0.5001, 0.8334, 0.5392], ["Ga", 0.5006, 0.334, 0.5389], ["Ga", 0.6676, 0.6675, 0.5399], ["Ga", 0.8328, 0.9994, 0.5386], ["Ga", 0.6667, 0.1674, 0.5388], ["Ga", 0.8331, 0.5006, 0.5388], ["Ga", 0.9991, 0.8334, 0.5384], ["Ga", 0.0, 0.3331, 0.5382], ["N", 0.0, 0.5, 0.525], ["N", 0.1667, 0.8333, 0.525], ["N", 0.0, 0.0, 0.525], ["N", 0.1667, 0.3333, 0.525], ["N", 0.3333, 0.6667, 0.525], ["N", 0.3333, 0.1667, 0.525], ["N", 0.5, 0.5, 0.525], ["N", 0.6667, 0.8333, 0.525], ["N", 0.5, 0.0, 0.525], ["N", 0.6667, 0.3333, 0.525], ["N", 0.8333, 0.6667, 0.525], ["N", 0.8333, 0.1667, 0.525], ["Ga", 0.0, 0.5, 0.4836], ["Ga", 0.1667, 0.8333, 0.4836], ["Ga", 0.0, 0.0, 0.4836], ["Ga", 0.1667, 0.3333, 0.4836], ["Ga", 0.3333, 0.6667, 0.4836], ["Ga", 0.3333, 0.1667, 0.4836], ["Ga", 0.5, 0.5, 0.4836], ["Ga", 0.6667, 0.8333, 0.4836], ["Ga", 0.5, 0.0, 0.4836], ["Ga", 0.6667, 0.3333, 0.4836], ["Ga", 0.8333, 0.6667, 0.4836], ["Ga", 0.8333, 0.1667, 0.4836], ["N", 0.1667, 0.6667, 0.4701], ["N", 0.3333, 1.0, 0.4701], ["N", 0.1667, 0.1667, 0.4701], ["N", 0.3333, 0.5, 0.4701], ["N", 0.5, 0.8333, 0.4701], ["N", 0.5, 0.3333, 0.4701], ["N", 0.6667, 0.6667, 0.4701], ["N", 0.8333, 1.0, 0.4701], ["N", 0.6667, 0.1667, 0.4701], ["N", 0.8333, 0.5, 0.4701], ["N", 0.0, 0.8333, 0.4701], ["N", 1.0, 0.3333, 0.4701], ["Ga", 0.1667, 0.6667, 0.4287], ["Ga", 0.3333, 1.0, 0.4287], ["Ga", 0.1667, 0.1667, 0.4287], ["Ga", 0.3333, 0.5, 0.4287], ["Ga", 0.5, 0.8333, 0.4287], ["Ga", 0.5, 0.3333, 0.4287], ["Ga", 0.6667, 0.6667, 0.4287], ["Ga", 0.8333, 1.0, 0.4287], ["Ga", 0.6667, 0.1667, 0.4287], ["Ga", 0.8333, 0.5, 0.4287], ["Ga", 0.0, 0.8333, 0.4287], ["Ga", 1.0, 0.3333, 0.4287], ["N", 0.0, 0.5, 0.4151], ["N", 0.1667, 0.8333, 0.4151], ["N", 0.0, 0.0, 0.4151], ["N", 0.1667, 0.3333, 0.4151], ["N", 0.3333, 0.6667, 0.4151], ["N", 0.3333, 0.1667, 0.4151], ["N", 0.5, 0.5, 0.4151], ["N", 0.6667, 0.8333, 0.4151], ["N", 0.5, 0.0, 0.4151], ["N", 0.6667, 0.3333, 0.4151], ["N", 0.8333, 0.6667, 0.4151], ["N", 0.8333, 0.1667, 0.4151], ["Ga", 0.0, 0.5, 0.3737], ["Ga", 0.1667, 0.8333, 0.3737], ["Ga", 0.0, 0.0, 0.3737], ["Ga", 0.1667, 0.3333, 0.3737], ["Ga", 0.3333, 0.6667, 0.3737], ["Ga", 0.3333, 0.1667, 0.3737], ["Ga", 0.5, 0.5, 0.3737], ["Ga", 0.6667, 0.8333, 0.3737], ["Ga", 0.5, 0.0, 0.3737], ["Ga", 0.6667, 0.3333, 0.3737], ["Ga", 0.8333, 0.6667, 0.3737], ["Ga", 0.8333, 0.1667, 0.3737], ["N", 0.1667, 0.6667, 0.3602], ["N", 0.3333, 1.0, 0.3602], ["N", 0.1667, 0.1667, 0.3602], ["N", 0.3333, 0.5, 0.3602], ["N", 0.5, 0.8333, 0.3602], ["N", 0.5, 0.3333, 0.3602], ["N", 0.6667, 0.6667, 0.3602], ["N", 0.8333, 1.0, 0.3602], ["N", 0.6667, 0.1667, 0.3602], ["N", 0.8333, 0.5, 0.3602], ["N", 0.0, 0.8333, 0.3602], ["N", 1.0, 0.3333, 0.3602], ["H", 0.3333, 1.0, 0.3386], ["H", 0.1667, 0.1667, 0.3386], ["H", 0.3333, 0.5, 0.3386], ["H", 0.5, 0.8333, 0.3386], ["H", 0.6667, 0.6667, 0.3386], ["H", 0.6667, 0.1667, 0.3386], ["H", 0.8333, 0.5, 0.3386], ["H", 0.0, 0.8333, 0.3386], ["H", 1.0, 0.3333, 0.3386], ["Ga", 0.0008, 0.4989, 0.0002], ["Ga", 0.1665, 0.8316, 0.0], ["Ga", 0.0013, 0.9952, 0.003], ["Ga", 0.1638, 0.3255, 0.999], ["Ga", 0.3342, 0.666, 0.0007], ["Ga", 0.3309, 0.1664, 0.9987], ["Ga", 0.5038, 0.5027, 0.9974], ["Ga", 0.6682, 0.8359, 0.9989], ["Ga", 0.4999, 0.0019, 0.0013], ["Ga", 0.6641, 0.3329, 0.0015], ["Ga", 0.8339, 0.6651, 0.9999], ["Ga", 0.8293, 0.1636, 0.0027], ["N", 0.1664, 0.6644, 0.0137], ["N", 0.332, 0.0015, 0.0135], ["N", 0.1683, 0.1662, 0.0141], ["N", 0.3317, 0.4956, 0.0115], ["N", 0.5025, 0.8356, 0.0136], ["N", 0.4961, 0.3336, 0.0133], ["N", 0.668, 0.6701, 0.013], ["N", 0.8348, 0.999, 0.0139], ["N", 0.6646, 0.1665, 0.0147], ["N", 0.8336, 0.4971, 0.0135], ["N", 0.0004, 0.8272, 0.0146], ["N", 0.0012, 0.3311, 0.0137], ["Ga", 0.1666, 0.6665, 0.0548], ["Ga", 0.3328, 0.0007, 0.0547], ["Ga", 0.168, 0.1676, 0.0551], ["Ga", 0.3334, 0.4989, 0.0539], ["Ga", 0.5009, 0.8339, 0.0548], ["Ga", 0.4987, 0.3335, 0.0545], ["Ga", 0.6667, 0.6672, 0.0542], ["Ga", 0.8329, 0.9991, 0.0552], ["Ga", 0.6659, 0.1668, 0.0556], ["Ga", 0.8336, 0.4999, 0.0548], ["Ga", 0.0, 0.8315, 0.0553], ["Ga", 0.0011, 0.3337, 0.055], ["N", 0.0, 0.5, 0.0685], ["N", 0.1667, 0.8333, 0.0685], ["N", 0.0, 0.0, 0.0685], ["N", 0.1667, 0.3333, 0.0685], ["N", 0.3333, 0.6667, 0.0685], ["N", 0.3333, 0.1667, 0.0685], ["N", 0.5, 0.5, 0.0685], ["N", 0.6667, 0.8333, 0.0685], ["N", 0.5, 0.0, 0.0685], ["N", 0.6667, 0.3333, 0.0685], ["N", 0.8333, 0.6667, 0.0685], ["N", 0.8333, 0.1667, 0.0685], ["Ga", 0.0, 0.5, 0.1099], ["Ga", 0.1667, 0.8333, 0.1099], ["Ga", 0.0, 0.0, 0.1099], ["Ga", 0.1667, 0.3333, 0.1099], ["Ga", 0.3333, 0.6667, 0.1099], ["Ga", 0.3333, 0.1667, 0.1099], ["Ga", 0.5, 0.5, 0.1099], ["Ga", 0.6667, 0.8333, 0.1099], ["Ga", 0.5, 0.0, 0.1099], ["Ga", 0.6667, 0.3333, 0.1099], ["Ga", 0.8333, 0.6667, 0.1099], ["Ga", 0.8333, 0.1667, 0.1099], ["N", 0.1667, 0.6667, 0.1234], ["N", 0.3333, 1.0, 0.1234], ["N", 0.1667, 0.1667, 0.1234], ["N", 0.3333, 0.5, 0.1234], ["N", 0.5, 0.8333, 0.1234], ["N", 0.5, 0.3333, 0.1234], ["N", 0.6667, 0.6667, 0.1234], ["N", 0.8333, 1.0, 0.1234], ["N", 0.6667, 0.1667, 0.1234], ["N", 0.8333, 0.5, 0.1234], ["N", 0.0, 0.8333, 0.1234], ["N", 1.0, 0.3333, 0.1234], ["Ga", 0.1667, 0.6667, 0.1648], ["Ga", 0.3333, 1.0, 0.1648], ["Ga", 0.1667, 0.1667, 0.1648], ["Ga", 0.3333, 0.5, 0.1648], ["Ga", 0.5, 0.8333, 0.1648], ["Ga", 0.5, 0.3333, 0.1648], ["Ga", 0.6667, 0.6667, 0.1648], ["Ga", 0.8333, 1.0, 0.1648], ["Ga", 0.6667, 0.1667, 0.1648], ["Ga", 0.8333, 0.5, 0.1648], ["Ga", 0.0, 0.8333, 0.1648], ["Ga", 1.0, 0.3333, 0.1648], ["N", 0.0, 0.5, 0.1783], ["N", 0.1667, 0.8333, 0.1783], ["N", 0.0, 0.0, 0.1783], ["N", 0.1667, 0.3333, 0.1783], ["N", 0.3333, 0.6667, 0.1783], ["N", 0.3333, 0.1667, 0.1783], ["N", 0.5, 0.5, 0.1783], ["N", 0.6667, 0.8333, 0.1783], ["N", 0.5, 0.0, 0.1783], ["N", 0.6667, 0.3333, 0.1783], ["N", 0.8333, 0.6667, 0.1783], ["N", 0.8333, 0.1667, 0.1783], ["Ga", 0.0, 0.5, 0.2197], ["Ga", 0.1667, 0.8333, 0.2197], ["Ga", 0.0, 0.0, 0.2197], ["Ga", 0.1667, 0.3333, 0.2197], ["Ga", 0.3333, 0.6667, 0.2197], ["Ga", 0.3333, 0.1667, 0.2197], ["Ga", 0.5, 0.5, 0.2197], ["Ga", 0.6667, 0.8333, 0.2197], ["Ga", 0.5, 0.0, 0.2197], ["Ga", 0.6667, 0.3333, 0.2197], ["Ga", 0.8333, 0.6667, 0.2197], ["Ga", 0.8333, 0.1667, 0.2197], ["N", 0.1667, 0.6667, 0.2333], ["N", 0.3333, 1.0, 0.2333], ["N", 0.1667, 0.1667, 0.2333], ["N", 0.3333, 0.5, 0.2333], ["N", 0.5, 0.8333, 0.2333], ["N", 0.5, 0.3333, 0.2333], ["N", 0.6667, 0.6667, 0.2333], ["N", 0.8333, 1.0, 0.2333], ["N", 0.6667, 0.1667, 0.2333], ["N", 0.8333, 0.5, 0.2333], ["N", 0.0, 0.8333, 0.2333], ["N", 1.0, 0.3333, 0.2333], ["H", 0.3333, 1.0, 0.2549], ["H", 0.1667, 0.1667, 0.2549], ["H", 0.3333, 0.5, 0.2549], ["H", 0.5, 0.8333, 0.2549], ["H", 0.6667, 0.6667, 0.2549], ["H", 0.6667, 0.1667, 0.2549], ["H", 0.8333, 0.5, 0.2549], ["H", 0.0, 0.8333, 0.2549], ["H", 1.0, 0.3333, 0.2549], ["O", 0.4914, 0.0175, 0.9614], ["O", 0.5281, 0.8775, 0.7413], ["O", 0.8361, 0.6482, 0.9618], ["O", 0.3685, 0.0065, 0.9163], ["O", 0.851, 0.4461, 0.7624], ["O", 0.5963, 0.9927, 0.8263], ["O", 0.0104, 0.473, 0.9614], ["Ta", 0.0161, 0.5622, 0.7362], ["Hf", 0.2013, 0.6557, 0.8168], ["O", 0.1961, 0.9452, 0.6782], ["Ta", 0.3941, 0.7092, 0.8789], ["O", 0.6801, 0.1763, 0.6787], ["Ta", 0.4917, 0.5432, 0.7688], ["O", 0.7479, 0.9738, 0.7839], ["O", 0.279, 0.0175, 0.8582], ["O", 0.3936, 0.8851, 0.8693], ["O", 0.082, 0.6391, 0.6729], ["O", 0.1944, 0.7146, 0.7261], ["O", 0.92, 0.8006, 0.6857], ["O", 0.5142, 0.8632, 0.6846], ["O", 0.4368, 0.3439, 0.8545], ["Ta", 0.2719, 0.1283, 0.6678], ["O", 0.0788, 0.4221, 0.7353], ["Ta", 0.7949, 0.6985, 0.714], ["O", 0.9204, 0.0419, 0.9235], ["O", 0.9229, 0.2946, 0.908], ["O", 0.668, 0.3576, 0.6333], ["O", 0.5257, 0.748, 0.8515], ["Ta", 0.8405, 0.254, 0.699], ["O", 0.0535, 0.7324, 0.8699], ["Ta", 0.1816, 0.4363, 0.7693], ["O", 0.2148, 0.2321, 0.9045], ["O", 0.6169, 0.5783, 0.7406], ["O", 0.8343, 0.1501, 0.631], ["O", 0.522, 0.0122, 0.6326], ["O", 0.2782, 0.5706, 0.6866], ["O", 0.1201, 0.2724, 0.9585], ["Ta", 0.4918, 0.1773, 0.9392], ["O", 0.7218, 0.3181, 0.8111], ["Ta", 0.7146, 0.9638, 0.7461], ["Ta", 0.8815, 0.5497, 0.8662], ["O", 0.8346, 0.0656, 0.6805], ["O", 0.648, 0.2076, 0.9156], ["O", 0.7774, 0.8523, 0.7282], ["O", 0.0409, 0.9838, 0.9663], ["O", 0.7152, 0.736, 0.9134], ["O", 0.1361, 0.3333, 0.633], ["O", 0.3006, 0.3631, 0.7675], ["O", 0.9222, 0.676, 0.7349], ["O", 0.0055, 0.0248, 0.6317], ["O", 0.0036, 0.4885, 0.6296], ["Ta", 0.3848, 0.3662, 0.8907], ["O", 0.5365, 0.5231, 0.9597], ["O", 0.5099, 0.8219, 0.9145], ["O", 0.1404, 0.1749, 0.6788], ["Ta", 0.9731, 0.306, 0.945], ["O", 0.2449, 0.7353, 0.908], ["Hf", 0.3684, 0.7218, 0.7141], ["Ta", 0.637, 0.985, 0.6574], ["O", 0.8053, 0.5314, 0.9015], ["O", 0.8781, 0.4351, 0.7084], ["O", 0.7275, 0.0289, 0.8892], ["O", 0.3248, 0.1627, 0.9579], ["O", 0.3679, 0.5959, 0.7468], ["O", 0.166, 0.8427, 0.6287], ["O", 0.5827, 0.6994, 0.7923], ["Ta", 0.1496, 0.515, 0.6544], ["O", 0.6896, 0.5521, 0.6866], ["O", 0.7242, 0.5136, 0.8452], ["O", 0.4451, 0.1595, 0.8134], ["O", 0.3606, 0.6983, 0.9626], ["O", 0.5085, 0.3487, 0.915], ["Ta", 0.7409, 0.2018, 0.8842], ["O", 0.3153, 0.1618, 0.6305], ["O", 0.2042, 0.8278, 0.9622], ["O", 0.8184, 0.1754, 0.9638], ["Ta", 0.4414, 0.0143, 0.8359], ["O", 0.0068, 0.3298, 0.6762], ["Ta", 0.2155, 0.8873, 0.8865], ["O", 0.5045, 0.4877, 0.6345], ["Ta", 0.0989, 0.0786, 0.933], ["O", 0.5411, 0.4361, 0.796], ["O", 0.801, 0.1519, 0.7338], ["O", 0.689, 0.878, 0.9603], ["Ta", 0.3472, 0.8316, 0.9414], ["O", 0.1113, 0.9469, 0.9104], ["Ta", 0.9012, 0.4129, 0.7968], ["O", 0.5919, 0.1843, 0.8596], ["O", 0.0084, 0.3224, 0.7914], ["O", 0.9871, 0.564, 0.8238], ["Ta", 0.9877, 0.158, 0.6533], ["O", 0.6631, 0.8628, 0.6341], ["O", 0.8807, 0.6805, 0.6336], ["O", 0.6272, 0.3137, 0.9632], ["O", 0.4506, 0.2701, 0.6813], ["Hf", 0.6926, 0.5628, 0.9346], ["Ta", 0.0391, 0.7679, 0.658], ["Ta", 0.6578, 0.8579, 0.819], ["O", 0.3947, 0.538, 0.8939], ["Ta", 0.5691, 0.3453, 0.8255], ["O", 0.2901, 0.5536, 0.8007], ["Ta", 0.5858, 0.4197, 0.6585], ["Ta", 0.7113, 0.8957, 0.9217], ["O", 0.8095, 0.8911, 0.836], ["O", 0.1019, 0.584, 0.776], ["O", 0.2348, 0.611, 0.8562], ["O", 0.2949, 0.6309, 0.6307], ["O", 0.8708, 0.3756, 0.8634], ["O", 0.3142, 0.8564, 0.8135]]}, "definitions": "The barrier for holes is the channel's valence edge less the insulator's, and that for electrons is the insulator's conduction edge less the channel's. By our own rule, the glass's valence edge passes over one filled level for every 20 anions, which in oxides usually puts it 0.2 to 0.7 eV under the highest, and with nitrogen can put it further. Its conduction edge passes over up to as many empty levels that are spread over fewer than ten atoms.", "run_times": ["r²SCAN and HSE06 on the channel's crystal (4 atoms): 11 s on 16 vCPUs (Intel Xeon).", "melt, quench and vibrations of the glass with PET-MAD, 6 runs (100 atoms): 1,590 to 1,985 s each on 4 vCPUs (AMD EPYC).", "r²SCAN relaxation of the glass in the DFT code, 6 runs (100 atoms): 165 to 435 s each on 16 vCPUs (AMD EPYC, Intel Xeon).", "levels of the glass in the DFT code, once with HSE06 and twice with dielectric-dependent PBE0, 6 runs (100 atoms): 236 to 501 s each on 16 vCPUs (AMD EPYC).", "melt and quench of the insulator on the channel with PET-MAD, 10 runs (277 atoms): 744 to 1,832 s each on 16 vCPUs (AMD EPYC, Intel Xeon).", "r²SCAN relaxation of the stack in the DFT code, 10 runs (367 atoms): 449 to 983 s each on 16 vCPUs (AMD EPYC, Intel Xeon)."]}